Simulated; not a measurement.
{"formula": "Na2CuPuCl8", "space_group": "P-1", "property": "effective masses", "method": {"name": "r²SCAN+rVV10 without spin–orbit coupling or phonons, as the bare bands' conductivity masses, averaged over each edge's carriers at 300 K", "program": "The DFT code and BoltzTraP2 26.3.1"}, "notes": ["A carrier's mass is the harmonic mean over directions.", "The distance to the next band is the least at one k-point, among the states within 0.1 eV of the edge.", "A density-of-states mass is that of one band with both spins which would hold as many carriers.", "The moments are held in their order, which a real crystal may have lost at 300 K. Another order, even of nearly the same energy, can halve or double a heavy mass.", "Values are capped at 50 mₑ. A heavier mass is only rough, and the interpolation's noise can make it far too light.", "In reality an actinide's 5f bands are much changed by spin–orbit coupling and by correlation, which are left out, so the figures for any edge that is made of them are only a rough guide.", "Coordinates of k are in the reciprocal axes of the conventional cell.", "The remaining notes are on the crystal's structure and ground state.", "r²SCAN binds monovalent Cu in halides too weakly against divalent Cu and the metal, by 0.3 to 0.5 eV for each Cu atom in our tests against measurement. So it makes the real CuCl, CuBr and CuI unstable, and halides with less Cu too stable.", "A partly filled 5f shell has several states in r²SCAN, and a calculation can end in one that is up to 0.1 eV per atom above the lowest, with another gap and another ranking of the magnetic orders.", "r²SCAN puts the filled 5f levels of plutonium too high and the empty ones too low, so the real gap may be much wider than r²SCAN's, as it was by 1.5 to 2 eV in our tests of three dioxides.", "r²SCAN+rVV10 can choose the wrong magnetic order, or give one to a crystal that really has none."], "caution": "Some of these results are doubtful; see the notes after them.", "structure": {"cell": {"a": 6.16, "b": 7.363, "c": 7.823, "alpha": 86.13, "beta": 87.27, "gamma": 60.13}, "sites": [["Na", "2i", 0.503, 0.4978, 0.2342], ["Cu", "1a", 0, 0, 0], ["Pu", "1b", 0, 0, 0.5], ["Cl", "2i", 0.0265, 0.2547, 0.2678], ["Cl", "2i", 0.0194, 0.2107, 0.7587], ["Cl", "2i", 0.4151, 0.7982, 0.9871], ["Cl", "2i", 0.4802, 0.7596, 0.4828]], "relaxed_in": "r²SCAN+rVV10", "starting_structure": "a calculated one from the Alexandria database"}, "values": {"electron_mass_mₑ": "over 50", "electron_masses_by_direction_mₑ": {"at 13° from the normal to the ab plane": 35, "at 13° from [110]": "over 50", "at 7° from [1−10]": "over 50"}, "electron_mass_within_layers_mₑ": "over 50", "electron_density_of_states_mass_mₑ": 14, "effective_density_of_conduction_states_at_300_K_per_cm3": 1.3e+21, "conduction_bottom_at": "zone-boundary point k = (0, 0, 0.5)", "distance_to_the_next_conduction_band_of_its_spin_eV": 0.22, "distance_to_the_conduction_bottom_of_the_other_spin_eV": 1.09, "hole_mass_mₑ": 6.8, "hole_masses_by_direction_mₑ": {"at 2° from the normal to the ab plane": 3.3, "at 2° from b": 9.9, "at 2° from the normal to the bc plane": 29}, "hole_mass_within_layers_mₑ": 5.4, "hole_density_of_states_mass_mₑ": 5.9, "effective_density_of_valence_states_at_300_K_per_cm3": 3.6e+20, "valence_top_at": "zone-boundary point k = (0.5, 0.5, 0.5)", "distance_to_the_next_valence_band_of_its_spin_eV": 0.11, "distance_to_the_valence_top_of_the_other_spin_eV": 0.04}, "ground_state": {"method": "r²SCAN+rVV10", "program": "dft", "energy_above_hull_meV_per_atom": 45, "magnetic_order": "ferrimagnetic", "kind_of_order_is_decided_in_this_method": false}, "notes_on_the_results": {"notes": ["Electrons, whose edge lies at the zone-boundary point k = (0, 0, 0.5): 35.4 mₑ at 13° from the normal to the ab plane, 95 at 13° from [110] and 180 at 7° from [1−10], with a harmonic mean of 68. Within the layers the mass runs from 36.9 mₑ at 4° from c to 180 at 6° from [1−10], with a harmonic mean of 61, or 42.5 with the heavier counted as 50. Their density-of-states mass, that of one band with both spins which would hold as many carriers as all their valleys do, is 13.7 mₑ. At the edge's own wavevector, the next band of its spin lies 0.36 eV higher. Among the states within 0.1 eV of the edge, that vertical distance falls to about 0.22 eV. The other spin's edge lies about 1.09 eV higher.", "HSE06 puts the valence top at zone-boundary point k = (0.5, 0, 0.5), so the holes' masses may differ from these.", "The gap of these bands, 0.92 eV, is well under HSE06's, 2.23, so their edges may be other states than the real ones, or have other shapes.", "The remaining notes are on the crystal's structure and ground state.", "The crystal's relaxation moved far from the starting structure.", "The ground state's moments on plutonium are the spins alone, without the orbital moments that spin–orbit coupling brings. The real moments on plutonium, and their order, may be quite different, or they may vanish.", "The magnetic order is undecided, since the lowest states are too close to rank with confidence."], "on_the_method": {"known_error": "We have no test on magnets or on bands as narrow as its electrons' and holes', whose masses depend strongly on the functional, and whose real carriers often hop as small polarons."}}, "run_times": {"this_property": ["r²SCAN+rVV10 single point with band energies, 4 runs (12 atoms, 144 k-points, spin-polarised): from 93 s (bands at 310 k-points) to 3.4 min (bands at 320 k-points) on 16 vCPUs (Intel Xeon), summing to 10 min.", "BoltzTraP2, band interpolation and Boltzmann transport (12 atoms, 10 bands, 361 irreducible k-points): 6 s on 4 vCPUs (AMD EPYC).", "Together these used 2.7 vCPU-hours."]}}